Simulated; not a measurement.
{"formula": "Ag2SnSe3", "space_group": "Fdd2", "property": "band gap", "method": {"name": "HSE06, without phonons or spin–orbit coupling, but for the values that name the coupling", "program": "dft", "known_error": "In our tests on 80 compounds of Cu or Ag, HSE06 missed the measured gap by 0.35 eV on average, and was usually too narrow."}, "notes": ["HSE06's band edges were sought on its k-mesh, at points where the ground state's bands lie at or near their edges, and where its own levels pointed to a narrower gap. So a place that symmetry doesn't fix is usually taken from those bands, and is only rough.", "The change that spin–orbit coupling makes to the gap is from HSE06 made self-consistent with it.", "Coordinates of k are in the reciprocal axes of the conventional cell."], "caution": "The crystal's structure or ground state is in some doubt; see the notes after the results.", "values": {"band_gap_eV": 0.89, "gap_type": "indirect", "valence_top_at": "near k = (0.05, 1, 1)", "conduction_bottom_at": "Γ", "least_direct_gap_eV": 1.14, "least_direct_gap_at": "Γ", "band_gap_with_spin_orbit_eV": 0.88, "least_direct_gap_with_spin_orbit_eV": 1.13}, "measured": ["Measured on Ag2SnSe3 (phase not stated): band gap 0.81 eV (293 K, photoelectric gap, photoconductivity)."], "structure": {"cell": {"a": 8.654, "b": 26.114, "c": 11.165}, "sites": [["Ag", "8a", 0, 0, 0], ["Ag", "8a", 0, 0, 0.4082], ["Ag", "16b", 0.0912, 0.1908, 0.4692], ["Sn", "16b", -0.0194, 0.3372, 0.468], ["Se", "16b", -0.0308, 0.4189, 0.3344], ["Se", "16b", 0.0478, 0.0952, 0.363], ["Se", "16b", 0.0284, 0.2409, 0.8351]], "relaxed_in": "r²SCAN+rVV10", "starting_structure": "a calculated one from the Alexandria database"}, "ground_state": {"method": "r²SCAN+rVV10", "program": "dft", "energy_above_hull_meV_per_atom": 18, "band_gap_eV": 0.37, "band_gap_with_spin_orbit_eV": 0.36, "magnetic_order": "none"}, "notes_on_the_results": {"notes": ["The remaining notes are on the crystal's structure and ground state.", "The crystal's relaxation moved far from the starting structure."]}, "run_times": {"this_property": ["HSE06 single point with band energies (24 atoms, 32 k-points, bands at 3 k-points): 2.0 min on 32 vCPUs (AMD EPYC).", "HSE06 single point with band energies (24 atoms, 9 k-points, bands at 1 k-point): 1.7 min on 16 vCPUs (AMD EPYC).", "HSE06 single point (24 atoms, 32 k-points): 6.4 min on 32 vCPUs (AMD EPYC).", "HSE06+SOC single point with band energies (24 atoms, 9 k-points, bands at 1 k-point): 20 min on 8 vCPUs (AMD EPYC).", "Together these used 7.6 vCPU-hours."]}}